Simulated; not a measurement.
{"formula": "Y2Pt3P", "space_group": "Fmmm", "property": "optical response and colour of a metal", "method": {"name": "r²SCAN", "program": "dft", "known_error": "In our tests on 21 metals, its reflectance near 633 nm missed the measured one by 4 percentage points in the median, but by 19 to 28 in copper, TiN and AuAl₂, and in an earlier test by 38 in VN."}, "notes": ["The spectrum is that of independent particles, without local fields or spin–orbit coupling. The free electrons' damping isn't calculated, but taken as 0.1 eV. The transitions between bands are smeared by 0.1 eV, and their lifetimes, which would smooth peaks and dips, are left out.", "A reflectance is a flat surface's at normal incidence, and the colour is that of its mirror reflection in daylight. They and ε are means over polarisations. The film is free-standing and has that mean ε, and the sunlight is AM1.5G. The sphere is far smaller than the wavelength, and a value for a range is a mean over photon energy.", "The lowest plasmon is taken as the first energy at which ε₁ rises through zero with an ε₂ under 2, or under 5 if that zero is sharp. The strongest peak of energy loss can lie far higher. Over 8 eV ε₁ often grazes zero, so the plasmon can be many eV wide, and another zero could have counted. Its energy hasn't been tested against measurement."], "values": {"unscreened_plasma_energy_of_free_electrons_eV": 2.28, "least_unscreened_plasma_energy_over_polarisations_eV": 1.8, "polarisation_of_plasmon_and_onset": "along c", "lowest_plasmon_eV": 14.22, "interband_onset_eV": null, "reflectance_percent": {"450 nm": 46, "550 nm": 52, "633 nm": 56, "650 nm": 56}, "permittivity_at_633_nm": {"ε1": -3.0, "ε2": 18}, "interband_ε2": {"0.5 eV": 56, "0.75 eV": 52, "1 eV": 48, "1.25 eV": 39, "1.5 eV": 25, "2 eV": 18, "3 eV": 11, "5 eV": 7.2}, "plasmonic_quality_−ε1/ε2_at_633_nm": 0.16, "colour_CIELAB": {"L*": 77, "a*": 2, "b*": 6, "C*": 6}, "sunlight_absorbed_by_an_opaque_piece_percent": 43, "daylight_through_a_10_nm_film_percent": 28, "width_of_hyperbolic_range_eV": 0.0, "absorption_of_a_small_sphere_in_water_um2_per_um3": {"400 to 700 nm": 18, "700 to 1350 nm": 4.3}, "mean_interband_ε2_from_800_to_2500_nm": 44}, "structure": {"cell": {"a": 7.549, "b": 8.525, "c": 14.795}, "sites": [["Y", "8f", 0.25, 0.25, 0.25], ["Y", "8g", 0.2368, 0, 0], ["Pt", "8i", 0, 0, 0.1767], ["Pt", "16m", 0, 0.235, 0.412], ["P", "8i", 0, 0, 0.3343]], "relaxed_in": "r²SCAN", "starting_structure": "a calculated one from the Alexandria database"}, "ground_state": {"method": "r²SCAN", "program": "dft", "energy_above_hull_meV_per_atom": 69, "magnetic_order": "none"}, "notes_on_the_results": {"notes": ["The free electrons' plasma energy is 2.28 eV (1.8 along a, 2.3 along b and 2.7 along c). The plasmon is given for light polarised along c, where the crystal conducts best. That polarisation's ε₁ first rises through zero at 0.42 eV, but with an ε₂ of 78 that is too damped to count as a plasmon. The lowest zero that is sharp, or has little loss, is the plasmon at 14.22 eV.", "For light polarised along c, the ε₂ of the transitions between bands is already over 1 at 0.3 eV, the lowest energy that is looked at, so no onset is given. A clear window, in which it stays under 1 just above the plasmon, is looked for only where the plasmon lies under 5 eV.", "At 633 nm, by axis, ε is −0.38 + 18i along a, −8.9 + 19i along b and 0.33 + 19i along c. Depending on the polarisation, it reflects 52% along a, 63% along b and 52% along c, a contrast of 11 points.", "The absorption of a small sphere of it in water has no strong, clear peak between 0.5 and 5 eV, but rises to 60 μm² per μm³ by 5 eV. The sphere's plasmon needs ε₁ near −3.5 and a small ε₂.", "From 2.09 eV to 6.09 eV, ε₁ is negative for one polarisation and positive for another, and that is the widest of several such stretches. But to count as hyperbolic it has to be larger in size than ε₂ in both, and no such range is 0.05 eV wide. Within that stretch it comes nearest at 2.32 eV, where ε is 3.2 + 11i along a, −4.0 + 13i along b and −5.1 + 18i along c."]}, "run_times": {"this_property": ["r²SCAN single point with independent-particle optics (12 atoms, 256 k-points, 201 bands, k·p interpolation between the k-points): 4.8 min on 4 vCPUs (Intel Xeon)."]}}